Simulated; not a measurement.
{"formula": "NaCu(SO4)F", "space_group": "C2/c", "property": "effective masses", "method": {"name": "r²SCAN without spin–orbit coupling or phonons, as the bare bands' conductivity masses, averaged over each edge's carriers at 300 K", "program": "The DFT code and BoltzTraP2 26.3.1", "known_error": "We have no test on magnets or on bands as narrow as its electrons' and holes', whose masses depend strongly on the functional, and whose real carriers often hop as small polarons."}, "notes": ["A carrier's mass is the harmonic mean over directions.", "The distance to the next band is the least at one k-point, among the states within 0.1 eV of the edge.", "The moments are held in their order, which a real crystal may have lost at 300 K. Another order, even of nearly the same energy, can halve or double a heavy mass.", "Values are capped at 50 mₑ. A heavier mass is only rough, and the interpolation's noise can make it far too light.", "Coordinates of k are in the reciprocal axes of the conventional cell.", "The remaining notes are on the crystal's structure and ground state.", "r²SCAN can choose the wrong magnetic order, or give one to a crystal that really has none."], "caution": "Some of these results are doubtful; see the notes after them.", "structure": {"cell": {"a": 6.784, "b": 8.517, "c": 6.839, "beta": 109.41}, "sites": [["Na", "4e", 0, 0.3508, 0.25], ["Cu", "4a", 0, 0, 0], ["S", "4e", 0, 0.6985, 0.25], ["O", "8f", 0.1148, 0.1982, 0.6453], ["O", "8f", 0.1488, 0.4006, 0.9059], ["F", "4e", 0, 0.0926, 0.25]], "relaxed_in": "r²SCAN", "starting_structure": "a calculated one from the Materials Project"}, "values": {"electron_mass_mₑ": 34, "electron_masses_by_direction_mₑ": {"at 2° from c": 16, "along b": 49, "at 2° from the normal to the bc plane": "over 50"}, "electron_density_of_states_mass_mₑ": 21, "effective_density_of_conduction_states_at_300_K_per_cm3": 2.5e+21, "conduction_bottom_at": "zone-boundary point k = (0.5, 0.5, −0.5)", "distance_to_the_next_conduction_band_of_its_spin_eV": 3.47, "hole_mass_mₑ": 16, "hole_masses_by_direction_mₑ": {"at 7° from [101]": 8.7, "along b": 20, "at 6° from [10−1]": 38}, "hole_density_of_states_mass_mₑ": 21, "effective_density_of_valence_states_at_300_K_per_cm3": 2.4e+21, "valence_top_at": "near k = (0.67, 0, −0.67)", "distance_to_the_next_valence_band_of_its_spin_eV": 0.39}, "ground_state": {"method": "r²SCAN", "program": "dft", "energy_above_hull_meV_per_atom": 0, "magnetic_order": "antiferromagnetic"}, "notes_on_the_results": {"notes": ["Electrons, whose edge lies at the zone-boundary point k = (0.5, 0.5, −0.5): 15.5 mₑ at 2° from c, 48.8 along b and 430 at 2° from the normal to the bc plane, with a harmonic mean of 34.4. Their density-of-states mass, with all bands and valleys, is 21.4 mₑ. At the edge's own wavevector, the next band of its spin lies 5.29 eV higher. Among the states within 0.1 eV of the edge, that vertical distance falls to about 3.47 eV.", "The gap of these bands, 1.65 eV, is well under HSE06's, 4.36, but HSE06 can overstate the gaps of such compounds, so either may be the nearer.", "The remaining notes are on the crystal's structure and ground state.", "Without a U, the gap in r²SCAN of a compound with moments on an open d shell can be several times too narrow."]}, "run_times": {"this_property": ["r²SCAN single point with band energies, 5 runs (16 atoms, 245 k-points, spin-polarised): from 17 s (bands at 1 k-point) to 52 s (bands at 320 k-points) on 16 vCPUs (AMD EPYC), summing to 2.8 min.", "BoltzTraP2, band interpolation and Boltzmann transport (16 atoms, 6 bands, 411 irreducible k-points): 8 s on 4 vCPUs (AMD EPYC).", "Together these used 45 vCPU-minutes."]}}